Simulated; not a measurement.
{"formula": "Y2O3", "space_group": "P-3m1", "property": "phonon-limited carrier mobility", "of": {"carriers": "holes"}, "method": {"name": "Iterated Boltzmann equation with all phonons and electron–phonon matrix elements in PBEsol at the structure given, dipoles and quadrupoles included, on bands that our own script fitted to HSE06's, without spin–orbit coupling", "program": "ABINIT 10.8.3, and our DFT code for HSE06's bands", "known_error": "It leaves out defects, dopants, polarons and two-phonon scattering, and in our tests ten mobilities of crystals without oxygen came out 0.7 to 3.2 times those measured, and those of KTaO₃'s and anatase's electrons, which lie in bands of d states, five and eight times."}, "notes": ["The conductivity mass is the harmonic mean over three axes.", "Values without an axis are means over directions.", "The acoustic phonons' share is that of the resistivity's mean over directions, on the coarser mesh of wavevectors.", "The remaining notes are on the crystal's structure and ground state.", "The gap in r²SCAN is typically 20 to 30% too narrow, by our tests."], "caution": "Some of these results are doubtful; see the notes after them.", "structure": {"cell": {"a": 3.655, "c": 5.847}, "sites": [["Y", "2d", "1/3", "2/3", 0.2492], ["O", "1a", 0, 0, 0], ["O", "2d", "1/3", "2/3", 0.6467]], "relaxed_in": "r²SCAN", "starting_structure": "a calculated one from the Open Quantum Materials Database"}, "values": {"drift_mobility_300K_cm2_per_V_s": 23, "drift_mobility_by_axis_300K_cm2_per_V_s": {"a": 18, "c": 35}, "weighted_mobility_300K_cm2_per_V_s": 27, "diffusion_coefficient_300K_cm2_per_s": 0.59, "momentum_relaxation_time_300K_fs": 15, "acoustic_branches_share_of_resistance_to_nearest_5_percent": 5, "conductivity_mass_300K_in_electron_masses": 1.1, "conductivity_mass_by_axis_300K_in_electron_masses": {"a": 1.6, "c": 0.73}, "density_of_states_mass_of_all_valleys_300K_in_electron_masses": 1.1, "effective_density_of_states_300K_1e19_per_cm3": 2.9, "modelled_seebeck_coefficient_at_1e18_per_cm3_300K_microvolt_per_K": 460, "modelled_highest_power_factor_300K_microwatt_per_cm_K2": 2.9, "electronic_permittivity": 3.9, "static_permittivity": 20.7, "highest_phonon_energy_meV": 81}, "ground_state": {"method": "r²SCAN", "program": "our DFT code", "energy_above_hull_meV_per_atom": 55, "magnetic_order": "none"}, "notes_on_the_results": {"notes": ["The holes lie in one valley at Γ.", "The permittivities are PBEsol's, with its gap widened by 1.65 eV, as much as HSE06 widens it between PBEsol's edges. 1/ε∞ − 1/ε₀, together with the polar phonons' energy, sets how strongly those of long wavelength scatter. At shorter wavelengths the scattering keeps more of PBEsol's own screening.", "The Seebeck coefficient and the power factor are from a model with these carriers alone, in which the conductivity is a power of the energy, fitted to the Boltzmann equation's solution. The power factor is the highest within the doping that the model covers, at about 3 × 10¹⁹ per cm³. The model leaves out scattering by dopants, screening by their carriers, and phonon drag. In our tests on 19 samples of seven crystals, within the doping that it covers, it gave 0.3 to 1.4 times the measured Seebeck coefficients, and typically 0.8 times. It gave 1.2 to 6 times four measured power factors. Whether a crystal with so wide a gap can be doped that far isn't calculated. With a third as many wavevectors the power factor is 20% higher.", "With PBEsol's own bands (conductivity mass 1.2 mₑ) and electronic permittivity (4.5), the mobility would be about the same. With a third as many wavevectors for the carriers, the mobility is 8% higher, so a finer mesh would probably lower it further. That is for the mean. The coarser mesh gives 18 in the basal plane and 40 along c.", "So large a static permittivity rests on soft harmonic phonons, in a functional that didn't relax the structure, and may be far off. Seven such crystals got 0.5 to 4.7 times their measured values, and typically 1.2 times.", "The remaining notes are on the crystal's structure and ground state.", "The crystal lies 55 meV per atom above another structure of this formula, a measured one (COD 1513300) in space group Ia-3."]}, "run_times": {"this_property": ["ABINIT, PBEsol search for band valleys with its ground state (5 atoms): 92 s on 32 vCPUs (Intel Xeon).", "ABINIT, PBEsol DFPT electron–phonon coupling with its ground state and iterative Boltzmann mobilities (5 atoms, 75-point q-mesh, k-meshes up to 34×34×24 near the band edge): 36 min on 60 vCPUs (Intel Xeon)."]}}